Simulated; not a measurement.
{"formula": "Ag3AuF6", "space_group": "P2_1/c", "property": "lattice thermal conductivity", "of": {"temperature_K": 300}, "method": {"name": "harmonic phonons by finite displacements in r²SCAN", "program": "Our DFT code for the forces and phonopy 4.13 for the interpolation, with our own scripts for the force constants and sums", "known_error": "In our tests of r²SCAN, 11 of 136 crystals with a measured structure had an imaginary mode, and in 7 crystals whose lowest mode was at 20i to 73i cm⁻¹, VASP's lay within 9 cm⁻¹ of it."}, "notes": ["Wavevectors q are in the reciprocal axes of the conventional cell.", "The values leave out spin–orbit coupling.", "The remaining notes are on the crystal's structure and ground state.", "r²SCAN puts Cu's and Ag's filled d levels too high, so such a compound's gap is typically 1 to 2 eV too narrow, and can close."], "values": {"conductivity_W_per_m_K": null}, "structure": {"cell": {"a": 6.427, "b": 6.038, "c": 8.489, "beta": 114.68}, "sites": [["Ag", "2a", 0, 0, 0], ["Ag", "4e", 0.1921, 0.0727, 0.7272], ["Au", "2d", 0.5, 0, 0.5], ["F", "4e", 0.0834, 0.1893, 0.4147], ["F", "4e", 0.3019, 0.7381, 0.4359], ["F", "4e", 0.4097, 0.0756, 0.2557]], "relaxed_in": "r²SCAN", "starting_structure": "a calculated one from the Alexandria database"}, "ground_state": {"method": "r²SCAN", "program": "our DFT code", "energy_above_hull_meV_per_atom": 49, "magnetic_order": "none"}, "notes_on_the_results": {"notes": ["No conductivity was calculated, since the Boltzmann equation needs every phonon to be real.", "There are imaginary modes at 1 of the 8 wavevectors that were calculated. The lowest calculated mode is 13i cm⁻¹ at q = (1/2, 0, 0). It has 75% of its kinetic energy on Ag and 25% on F. So the crystal would probably distort at 0 K, unless zero-point motion prevents it. Heat can make such a structure stable, which harmonic phonons can't show."]}, "run_times": {"this_property": ["Our DFT code, r²SCAN single point, 145 runs: from 26 s (20 atoms, 192 k-points) to 4.6 min (40 atoms, 96 k-points) on 16 vCPUs, summing to 4.9 h.", "Our DFT code, r²SCAN DFPT permittivity and Born charges with their ground state (20 atoms, 72 k-points, further k-points of its own for the field's response): 83 s on 16 vCPUs (Intel Xeon).", "phonopy, phonon spectrum and thermal properties from given force constants (20 atoms): 6 s on 4 vCPUs (AMD EPYC).", "phonopy, phonon density of states from given force constants (20 atoms): 3 s on 4 vCPUs (AMD EPYC).", "Together these used 78 vCPU-hours."]}}